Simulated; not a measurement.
{"formula": "SrFe(TeO3)2", "space_group": "C2/c", "property": "electric field gradients and quadrupole couplings", "method": {"name": "r²SCAN+U (U = 2.5 eV on Fe)", "program": "dft", "known_error": "In our tests on 74 crystals, none a known magnet or with a U, 83 quadrupole couplings lay typically 10% from the measured ones, but small ones can be far off, and in four salts with nearly degenerate d orbitals Fe's Mössbauer splittings were mostly 1.6 to 3 times too large."}, "notes": ["The gradients are for atoms at rest. Vzz is the tensor's principal value of largest size. A coupling is the size of eQVzz/h, for the isotope's tabulated quadrupole moment Q (Stone, IAEA, INDC(NDS)-0833, 2021). A site's number counts its element's sites in the structure's order.", "Spin–orbit coupling is left out, which can move the gradients at and beside Te. In our tests it moved some heavy elements' by next to nothing, and Bi's in Bi₂Se₃ by over half.", "The gradients are those of the magnetic state, whose order, uneven filling of the orbitals or slight distortion can give a site a gradient or an asymmetry that the structure's symmetry forbids. Where it makes a site's atoms differ, the largest is given. An NQR line leaves out the hyperfine field of that order, which would split it.", "The remaining notes are on the crystal's structure and ground state.", "In our tests on oxides, the gap in r²SCAN with a U missed measured ones by 0.5 eV on average, and was about as often too wide as too narrow.", "r²SCAN+U can choose the wrong magnetic order, or give one to a crystal that really has none."], "caution": "The crystal's structure or ground state is in some doubt; see the notes after the results.", "values": {"sites": {"Sr": {"Vzz_1e21_V_per_m2": 10.1, "asymmetry": 0.46, "isotope": "87Sr", "quadrupole_coupling_size_MHz": 74.4, "highest_NQR_line_MHz": 12.2}, "Fe": {"Vzz_1e21_V_per_m2": 14.8, "asymmetry": 0.23}, "Te": {"Vzz_1e21_V_per_m2": -46.9, "asymmetry": 0.46}, "O1": {"Vzz_1e21_V_per_m2": 7.92, "asymmetry": 0.31, "Vzz_axis": "towards a neighbouring Te", "isotope": "17O", "quadrupole_coupling_size_MHz": 4.9, "highest_NQR_line_MHz": 1.44}, "O2": {"Vzz_1e21_V_per_m2": 10.8, "asymmetry": 0.36, "Vzz_axis": "towards a neighbouring Te", "isotope": "17O", "quadrupole_coupling_size_MHz": 6.67, "highest_NQR_line_MHz": 1.95}, "O3": {"Vzz_1e21_V_per_m2": 11.0, "asymmetry": 0.22, "Vzz_axis": "towards a neighbouring Te", "isotope": "17O", "quadrupole_coupling_size_MHz": 6.8, "highest_NQR_line_MHz": 2.02}}}, "structure": {"cell": {"a": 9.093, "b": 12.911, "c": 7.581, "beta": 124.59}, "sites": [["Sr", "4e", 0, 0.0547, 0.25], ["Fe", "4e", 0, 0.7786, 0.25], ["Te", "8f", 0.15, 0.4046, 0.1626], ["O", "8f", 0.0908, 0.1102, 0.6291], ["O", "8f", 0.1548, 0.3346, 0.955], ["O", "8f", 0.1729, 0.4608, 0.587]], "relaxed_in": "r²SCAN+U (U = 2.5 eV on Fe)", "starting_structure": "a calculated one from the Alexandria database"}, "ground_state": {"method": "r²SCAN+U", "program": "dft", "energy_above_hull_meV_per_atom": 172, "magnetic_order": "antiferromagnetic"}, "notes_on_the_results": {"notes": ["By Löwdin's projections, O1's p orbital along the axis of Vzz holds 1.54 electrons, and the two across it 1.78 each on average; O2's p orbital along the axis of Vzz holds 1.49 electrons, and the two across it 1.80 each on average; O3's p orbital along the axis of Vzz holds 1.48 electrons, and the two across it 1.78 each on average. These counts move charge from anions to cations, so they compare only between sites with like neighbours, and to about 0.03 electron. In our tests such counts followed large changes of a gradient, but not always those of about 10%.", "The remaining notes are on the crystal's structure and ground state.", "The crystal's relaxation moved far from the starting structure.", "The electrons with a U may settle in several states, and this is the lowest that a search found in this cell."]}, "run_times": {"this_property": ["r²SCAN+U single point with electric field gradients (20 atoms, 105 k-points, spin-polarised): 65 s on 16 vCPUs (AMD EPYC).", "r²SCAN+U single point (20 atoms, 105 k-points, spin-polarised): 60 s on 16 vCPUs (AMD EPYC).", "Together these used 33 vCPU-minutes."]}}